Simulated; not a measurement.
{"formula": "AlVO4", "space_group": "P-1", "property": "core-level binding energy in X-ray photoemission", "of": {"line": "Al 2p3/2"}, "method": {"name": "HSE06 without the valence electrons' spin–orbit coupling, with a core electron taken out of one atom in a supercell of 72 atoms, and the valence electrons relaxed (ΔSCF)", "program": "dft", "known_error": "In our tests without moments, this calculation in HSE06 missed 25 measured lines of B to Ti by 0.45 eV on average, mostly on the low side."}, "notes": ["The hole leaves the supercell charged. The DFT code adds 0.59 eV for its periodic images, with the electrons' permittivity of 3.6 to 3.7 that it gives in r²SCAN.", "Counted from the valence band's top, an energy tells as much of that top as of the atom's charge, and a spectrum that is counted from the Fermi level would lie higher.", "The sites of Al are numbered as the structure lists them, and a value without a site is the mean over its atoms.", "The energies are the calculation's own, with no measured line to set their scale. In the supercell, the DFT code's search for a lower state of the electrons was off. Satellites, vibrations and surfaces are left out.", "The remaining notes are on the crystal's structure and ground state.", "In our tests on thirteen oxides of pentavalent V, the gap in r²SCAN was from 13% narrower than the measured one to 30% wider, and more often wider."], "structure": {"cell": {"a": 6.523, "b": 7.744, "c": 9.119, "alpha": 96.2, "beta": 107.21, "gamma": 101.43}, "sites": [["Al", "2i", 0.0372, 0.1926, 0.4924], ["Al", "2i", 0.251, 0.8004, 0.0918], ["Al", "2i", 0.4609, 0.383, 0.7102], ["V", "2i", 0.0029, 0.4963, 0.7553], ["V", "2i", 0.196, 0.1003, 0.8439], ["V", "2i", 0.4832, 0.1997, 0.3751], ["O", "2i", 0.0425, 0.2006, 0.9255], ["O", "2i", 0.0493, 0.0233, 0.6427], ["O", "2i", 0.0493, 0.349, 0.3521], ["O", "2i", 0.1553, 0.3685, 0.6741], ["O", "2i", 0.1594, 0.5977, 0.9319], ["O", "2i", 0.2486, 0.6354, 0.2365], ["O", "2i", 0.2528, 0.7971, 0.5326], ["O", "2i", 0.2578, 0.9351, 0.9343], ["O", "2i", 0.3546, 0.2267, 0.5239], ["O", "2i", 0.3583, 0.0093, 0.2461], ["O", "2i", 0.4563, 0.2428, 0.8612], ["O", "2i", 0.4778, 0.3818, 0.2851]], "relaxed_in": "r²SCAN", "starting_structure": "a calculated one from the Materials Project"}, "values": {"binding_energy_from_the_valence_band_top_eV": 70.92, "binding_energy_from_the_valence_band_top_by_site_eV": {"Al1": 70.91, "Al2": 70.9, "Al3": 70.95}, "counted_from": "the valence band's top"}, "ground_state": {"method": "r²SCAN", "program": "dft", "energy_above_hull_meV_per_atom": 0, "magnetic_order": "none"}, "notes_on_the_results": {"notes": ["The same calculation in plain r²SCAN gives a mean of 73.25 eV. Part of that difference is the core's own, and alike in all of the element's crystals."]}, "run_times": {"this_property": ["HSE06 single point (36 atoms, 12 k-points): 1.7 min on 16 vCPUs (AMD EPYC).", "r²SCAN DFPT permittivity and Born charges with their ground state (36 atoms, 24 k-points): 3.9 min on 16 vCPUs (Intel Xeon).", "pydefect, image-charge correction: 2 s on 4 vCPUs (Intel Xeon).", "HSE06 ΔSCF core-level binding energy from a ground state and a spin-polarised core-hole run, 3 runs (72 atoms, 6 k-points): 19 to 22 min each on 16 vCPUs (AMD EPYC), summing to 63 min.", "r²SCAN single point (36 atoms, 12 k-points): 10 s on 4 vCPUs (AMD EPYC).", "r²SCAN ΔSCF core-level binding energy from a ground state and a spin-polarised core-hole run, 3 runs (72 atoms, 6 k-points): 39 to 64 s each on 16 vCPUs, summing to 2.5 min.", "Together these used 19 vCPU-hours."]}}